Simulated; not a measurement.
{"formula": "NaW2O5(AsO4)", "space_group": "P2_12_12_1", "property": "point defect", "of": {"defect": "N on O's site", "site": ["O", "4a", 0.1048, 0.7521, 0.1965]}, "method": {"name": "HSE06 supercell at one k-point, with the atoms held where r²SCAN left them after a search in PBEsol, and corrected for its size", "program": "VASP 6.6.1, with our DFT code for the band gap and the permittivities, and pydefect 0.10.1 for the correction"}, "notes": ["In such a compound of W, HSE06's gap may be too wide as well as too narrow, and the levels' depths err with it.", "The remaining notes are on the crystal's structure and ground state.", "The gap in r²SCAN is typically 20 to 30% too narrow, by our tests."], "caution": "Some of these results are doubtful; see the notes after them.", "values": {"host_band_gap_eV": 3.22, "stable_charges": [3, -1], "further_charges_may_be_stable": true, "transition_levels": [{"charges": "+3/-1", "above_valence_band_eV": 1.8, "below_conduction_band_eV": 1.42}]}, "structure": {"cell": {"a": 4.91, "b": 8.693, "c": 16.613}, "sites": [["Na", "4a", 0.18, 0.0179, 0.3908], ["W", "4a", 0.1116, 0.1091, 0.6547], ["W", "4a", 0.1389, 0.6178, 0.4567], ["As", "4a", 0.1308, 0.2292, 0.2293], ["O", "4a", 0.0131, 0.2709, 0.1381], ["O", "4a", 0.048, 0.7514, 0.8991], ["O", "4a", 0.1048, 0.649, 0.7457], ["O", "4a", 0.1048, 0.7521, 0.1965], ["O", "4a", 0.1295, 0.4466, 0.8708], ["O", "4a", 0.1356, 0.9726, 0.0822], ["O", "4a", 0.1542, 0.2028, 0.9781], ["O", "4a", 0.2195, 0.4987, 0.0285], ["O", "4a", 0.2206, 0.0453, 0.2437]], "relaxed_in": "r²SCAN", "starting_structure": "a calculated one from the Materials Project"}, "ground_state": {"method": "r²SCAN", "program": "our DFT code", "energy_above_hull_meV_per_atom": 0, "magnetic_order": "none"}, "notes_on_the_results": {"notes": ["Charges from +3 to −1 were calculated, in a supercell of 104 atoms whose images lie 9.8 Å apart. There, at one mean-value k-point, away from Γ, VASP relaxed 18 defect structures with PBEsol, and then, with r²SCAN, the best at each charge that the defect held. A relaxation stops, often at its first step in the second functional, once it is predicted to gain under 4 meV more in the first or 8 meV in the second, and that gain is counted. One that runs out of steps may have up to 50 meV left. The size correction (after Kumagai and Oba) uses a static permittivity of 14 to 114 by axis. Of three sites it is on the one that is lowest at a charge of −1, by 0.68 and 0.72 eV in PBEsol. Its other charges were started only there, and on another site its levels may differ. Of the nine sites that O has, only three were calculated.", "VASP then ran HSE06 on five of the defect's structures and on the perfect cell, with the atoms held. Those are the states that were stable in r²SCAN or might become so, and the hybrid hasn't tested any other charge. The valence-band top is the perfect cell's highest level, moved by r²SCAN's step from its k-point to the true top, and the gap of 3.2 eV is HSE06's by our DFT code. These values leave out spin–orbit coupling, which narrows the ground state's gap by 0.02 eV.", "As the Fermi level rises through the gap, the defect's charge goes from +3 to −1. (+3/−1) lies 1.80 eV above the valence-band top and 1.42 eV below the conduction-band bottom. It takes more than one electron at once (negative U), and there the charge +2 lies 0.15 eV higher, +1 lies 0.52 eV higher and 0 lies 0.40 eV higher.", "Counting from the valence-band top, the study from r²SCAN's energies, in the same gap, has (+3/−1) at 1.73 eV.", "At a charge of −1, it has 1 As at 1.74 Å and 1 W at 1.82 Å, where O had 1 As at 1.70 Å and 1 W at 1.97 Å. At a charge of +3, it has 1 O at 1.18 Å, where O had 1 As at 1.70 Å and 1 W at 1.97 Å (of which 1 W is now 2.30 Å away and 1 As is now 2.05 Å away), and one O atom has moved 1.8 Å towards the defect's site.", "At a charge of +2, HSE06 leaves a force of 0.8 eV/Å, net of any in the perfect cell, on an atom of a localised state that misses being stable by 0.15 eV, so that state might gain up to some tenths of an eV by relaxing.", "No charge more positive than +3 was calculated, though it may reach one, so a level may be missing. Only the nearest neighbours are listed, so longer bonds may be left out."], "on_the_method": {"known_error": "Only two deep acceptors' levels were checked, which were 0.06 and 0.13 eV deeper than measured."}}, "run_times": {"this_property": ["Our DFT code, r²SCAN single point (52 atoms, 12 k-points): 44 s on 4 vCPUs (AMD EPYC).", "Our DFT code, HSE06 single point (52 atoms, 18 k-points): 5.4 min on 32 vCPUs (AMD EPYC).", "Our DFT code, r²SCAN single point with band energies (52 atoms, 30 k-points, bands at 4 k-points): 25 s on 16 vCPUs (AMD EPYC).", "Our DFT code, r²SCAN DFPT Γ-point phonons, permittivity and Born charges with their ground state (52 atoms, 30 k-points, further k-points of its own for the field's response): 9.4 min on 16 vCPUs (AMD EPYC).", "pydefect, finite-size charge corrections, 24 runs: 2 to 5 s each on 4 vCPUs, summing to 71 s.", "Its runs, timed or not, include those on the perfect crystal, and the semilocal search for the defect's structures."]}}